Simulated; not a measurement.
{"formula": "Sc2Al", "space_group": "P6_3/mmc", "property": "phonon spectrum", "method": {"name": "harmonic phonons by finite displacements in r²SCAN", "program": "The DFT code for the forces and phonopy 4.13 for the interpolation, with our own scripts for the force constants and sums", "known_error": "In our tests on crystals that r²SCAN makes magnetic metals, the highest optical frequency at Γ, without any longitudinal shift, was typically 4% from the measured one and at worst 19% (12 crystals), but it gave a stable ferromagnet (hcp Co) a large imaginary mode in two programs."}, "notes": ["The force constants are from frozen waves at 8 distinct wavevectors, on a superlattice that is at least 12 Å across.", "The electrons are smeared by 0.15 eV, which weakens any anomaly that comes from the Fermi surface.", "The sums over the modes are given whether or not the crystal survives to each temperature, and leave out anharmonicity, thermal expansion, the electrons' part and the spins' part.", "The k-points can move a metal's low modes far: in our tests a denser mesh raised one by half in one metal, and made a large imaginary one real in another.", "The spectrum is that of this magnetic state, and weak moments that the real metal lacks could hide an instability.", "An instability that the Fermi surface causes between the calculated wavevectors could be missed, as could a weak one to a uniform strain.", "The Debye temperature is that of a Debye spectrum with the same mean frequency, and can lie far from the usual one, which rests on the sound waves.", "The dispersion's lines are in the reciprocal axes of the conventional cell, and run from Γ up to the wave that doubles the primitive cell. A point with * is interpolated, which is least sure for the lowest branches, and can make a real mode imaginary."], "caution": "The crystal's structure or ground state is in some doubt; see the notes after the results.", "values": {"has_imaginary_modes": false, "highest_frequency_cm-1": 314, "optical_frequencies_at_gamma_cm-1": [99, 149, 149, 175, 175, 198, 207, 208, 208, 226, 230, 302, 302, 307, 307], "frequencies_at_zone_boundary_cm-1": {"M": [53, 91, 99, 117, 131, 145, 159, 162, 172, 179, 197, 226, 230, 235, 273, 283, 308, 312], "L": [95, 95, 120, 120, 162, 162, 166, 166, 180, 180, 203, 203, 227, 227, 281, 281, 308, 308], "A": [101, 101, 101, 101, 148, 148, 193, 193, 198, 198, 198, 198, 216, 216, 305, 305, 305, 305]}, "dispersion_cm-1": {"(ζ, 0, 0)": {"ζ = 0": [0, 0, 0, 99, 149, 149, 175, 175, 198, 207, 208, 208, 226, 230, 302, 302, 307, 307], "ζ = 1/8*": [36, 40, 65, 93, 147, 150, 172, 173, 196, 203, 203, 204, 226, 228, 299, 303, 304, 308], "ζ = 1/4*": [68, 72, 81, 115, 142, 143, 163, 167, 192, 193, 194, 206, 226, 227, 291, 297, 305, 309], "ζ = 3/8*": [61, 90, 104, 107, 135, 152, 154, 161, 179, 183, 195, 223, 225, 229, 279, 288, 307, 311], "ζ = 1/2": [53, 91, 99, 117, 131, 145, 159, 162, 172, 179, 197, 226, 230, 235, 273, 283, 308, 312]}, "(ζ, ζ, 0)": {"ζ = 0": [0, 0, 0, 99, 149, 149, 175, 175, 198, 207, 208, 208, 226, 230, 302, 302, 307, 307], "ζ = 1/6": [76, 77, 83, 114, 131, 158, 161, 162, 182, 189, 203, 205, 225, 227, 288, 292, 306, 310], "ζ = 1/4*": [72, 81, 103, 113, 114, 150, 151, 151, 173, 202, 208, 225, 227, 228, 271, 278, 309, 313], "ζ = 1/3": [61, 91, 91, 123, 124, 124, 147, 147, 166, 214, 226, 226, 229, 229, 265, 265, 310, 314], "ζ = 1/2": [53, 91, 99, 117, 131, 145, 159, 162, 172, 179, 197, 226, 230, 235, 273, 283, 308, 312]}, "(0, 0, ζ)": {"ζ = 0": [0, 0, 0, 99, 149, 149, 175, 175, 198, 207, 208, 208, 226, 230, 302, 302, 307, 307], "ζ = 1/8*": [28, 28, 49, 105, 144, 144, 179, 179, 200, 207, 207, 208, 223, 226, 302, 302, 307, 307], "ζ = 1/4*": [55, 55, 93, 122, 133, 133, 185, 185, 205, 205, 205, 211, 216, 217, 303, 303, 307, 307], "ζ = 3/8*": [80, 80, 119, 119, 128, 140, 192, 192, 200, 202, 202, 203, 214, 215, 304, 304, 306, 306], "ζ = 1/2": [101, 101, 101, 101, 148, 148, 193, 193, 198, 198, 198, 198, 216, 216, 305, 305, 305, 305]}}, "density_of_states": {"bin_width_cm-1": 20, "percent_of_modes": [0, 0, 1, 3, 9, 7, 6, 11, 10, 9, 13, 9, 0, 4, 6, 12]}, "mean_frequency_cm-1": 191, "mean_frequency_by_element_cm-1": {"Sc": 172, "Al": 230}, "debye_temperature_of_the_mean_frequency_K": 367, "widest_gap_cm-1": 29, "branch_groups": [{"branches": 14, "range_cm-1": [0, 235], "kinetic_energy_percent": {"Sc": 76, "Al": 24}}, {"branches": 4, "range_cm-1": [264, 314], "kinetic_energy_percent": {"Al": 66, "Sc": 34}}], "zero_point_energy_meV_per_atom": 35.6, "vibrational_free_energy_meV_per_atom": {"50 K": 35, "100 K": 33, "200 K": 17, "298 K": -9, "600 K": -131, "1000 K": -353}, "vibrational_entropy_J_per_K_mol_atoms": {"50 K": 2.0, "100 K": 8.6, "200 K": 21.0, "298 K": 29.9, "600 K": 46.6, "1000 K": 59.2}, "isochoric_heat_capacity_J_per_K_mol_atoms": {"50 K": 5.2, "100 K": 14.0, "200 K": 21.1, "298 K": 23.1, "600 K": 24.5, "1000 K": 24.8}, "isochoric_specific_heat_at_298_K_J_per_g_K": 0.592, "mean_on_site_force_constant_N_per_m": {"Sc": 89, "Al": 91}, "rms_displacement_along_one_axis_at_298_K_Å": {"Sc": 0.096, "Al": 0.093}, "rms_displacement_along_one_axis_at_0_K_Å": {"Sc": 0.051, "Al": 0.056}, "rms_displacement_by_axis_at_298_K_Å": {"Sc": {"c": 0.096, "perpendicular to c": 0.095}, "Al": {"c": 0.102, "perpendicular to c": 0.089}}}, "structure": {"cell": {"a": 4.891, "c": 6.167}, "sites": [["Sc", "2a", 0, 0, 0], ["Sc", "2c", "1/3", "2/3", 0.25], ["Al", "2d", "1/3", "2/3", 0.75]], "relaxed_in": "r²SCAN", "starting_structure": "a calculated one from the Materials Project"}, "ground_state": {"method": "r²SCAN", "program": "dft", "energy_above_hull_meV_per_atom": 0, "magnetic_order": "ferromagnetic", "kind_of_order_is_decided_in_this_method": false}, "notes_on_the_results": {"notes": ["The zone's boundary is listed only where a wave doubles the cell. The softest mode there has 90% of its kinetic energy on Sc and 10% on Al. Sc moves furthest.", "The forces are those of its calculated ferromagnetic order at 0 K.", "The remaining notes are on the crystal's structure and ground state.", "The magnetic order is undecided, since the lowest states are too close to rank with confidence. DFT often gives a metal weak moments that the real one lacks, so this one's may not be real."]}, "run_times": {"this_property": ["r²SCAN single point (6 atoms, 864 k-points, spin-polarised): 42 s on 4 vCPUs (AMD EPYC).", "r²SCAN single point, 26 runs (spin-polarised): from 51 s (6 atoms, 864 k-points) to 22 min (36 atoms, 144 k-points) on 16 vCPUs, summing to 92 min.", "phonopy, phonon spectrum and thermal properties from given force constants (6 atoms): 2 s on 4 vCPUs (Intel Xeon).", "phonopy, phonon density of states from given force constants (6 atoms): 2 s on 4 vCPUs (Intel Xeon).", "phonopy, phonon dispersion from given force constants (6 atoms): 1 s on 4 vCPUs (Intel Xeon).", "Together these used 25 vCPU-hours."]}}